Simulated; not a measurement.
{"formula": "Na2PbSnF6", "space_group": "R3", "property": "spin–orbit splittings at the band edges", "method": {"name": "r²SCAN with spin–orbit coupling", "program": "dft", "known_error": "In our tests on 11 semiconductors with no atom heavier than tellurium, r²SCAN's split-off energies were typically 5% under the measured ones (in Carrier and Wei, arXiv:cond-mat/0403409), while its gaps are usually too narrow, and its spin splittings have had only one test against measurement (Sakano et al., arXiv:1205.3005)."}, "notes": ["The bands, and so the gap, were made self-consistent with spin–orbit coupling, with no atom moved.", "Coordinates of k are in the reciprocal axes of the conventional cell.", "The remaining notes are on the crystal's structure and ground state.", "Without spin–orbit coupling, the gap in r²SCAN of a halide of Tl or Pb is typically about 10% too narrow.", "With spin–orbit coupling a gap in r²SCAN is usually too narrow, so it needn't be nearer the real one than the gap without."], "structure": {"cell": {"a": 6.195, "c": 14.312}, "sites": [["Na", "3a", 0, 0, 0], ["Na", "3a", 0, 0, 0.5007], ["Pb", "3a", 0, 0, 0.2246], ["Sn", "3a", 0, 0, 0.725], ["F", "9b", 0.0424, 0.2719, 0.6231], ["F", "9b", 0.0415, 0.6047, 0.78]], "relaxed_in": "r²SCAN", "starting_structure": "a calculated one from the Alexandria database"}, "values": {"r²SCAN_gap_without_the_coupling_eV": 4.17, "r²SCAN_gap_with_the_coupling_eV": 3.86, "valence_top_at": "near k = (0.01, 0.5, 0.98)", "conduction_bottom_at": "near k = (0.53, −0.47, 0.94)", "valence_spin_splitting_meV": 1, "valence_spin_splitting_coefficient_α_eV_Å": "under 0.05", "conduction_spin_splitting_meV": 60, "conduction_spin_splitting_coefficient_α_eV_Å": 0.45}, "ground_state": {"method": "r²SCAN", "program": "dft", "energy_above_hull_meV_per_atom": 36, "magnetic_order": "none"}, "notes_on_the_results": {"notes": ["Without the coupling, neither edge is a threefold level that lies clear of the other bands, so no split-off energy is given.", "Spins at the valence edge: the band's two branches lie 1.0 meV apart. The edge lies 0.015 Å⁻¹ from the zone-boundary point k = (0, 0.5, 1), where time reversal makes them meet, and under 1 meV higher than the band there. Near that point they have no splitting that is linear in k, or one with a coefficient under 0.05 eV Å. The fit gives about 0.043, which is too small to be resolved here.", "Spins at the conduction edge: the band's two branches lie 60 meV apart. The edge lies 0.069 Å⁻¹ from the zone-boundary point k = (0, 0.5, 1), where time reversal makes them meet, and 15 meV lower than the band there. Near that point they part by 2αk, with a linear coefficient α of 0.45 eV Å roughly along [3 0 1] and 0.12 across it. The spins keep mostly to one axis, roughly along [3 2 −2]. Their component along it makes up 93% of their squared length, with each direction of k weighted by its splitting squared. The points that are equivalent to it, or nearly, have other axes, and over them all the share is 63%. Rashba's pattern makes up 34% of the spins' squared length, with the same weights."]}, "run_times": {"this_property": ["r²SCAN+SOC single point with band energies (10 atoms, 4×4×4 k-mesh, with a search for the band edges over many further k-points): 29 s on 16 vCPUs (Intel Xeon)."]}}